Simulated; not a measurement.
{"reaction": "[Cu(H₂O)₆]²⁺ + C₅H₁₀NO₂S⁻ ⇌ [Cu(C₅H₁₀NO₂S)(H₂O)₃]⁺ + 3 H₂O", "what": "Binding of C₅H₁₀NO₂S⁻, to give Cu(II) with 1 × L-methioninate, at a net charge of +1", "ligand": {"name": "L-methioninate", "as_a_neutral_molecule": "C₅H₁₁NO₂S", "SMILES_without_its_movable_protons,_and_with_its_donors_numbered": "[NH2:1][C@@H](CC[S:4]C)C([O-:2])=[O:3]"}, "about": "An equilibrium in water at 25 °C and infinite dilution, of the sort that decides what wet etches, cleans and polishes dissolve and keep in solution. A complex here has one central atom, and is given in its lowest form found, with whatever number of bound waters that has. Ions and ligands are crossed to fill series, so many of these species would really precipitate, polymerise or react further, or form too slowly to be seen, and none of that is considered.", "series": ["Binding of C₅H₁₀NO₂S⁻, to give M(II) with 1 × L-methioninate, at a net charge of +1", "Binding of L, with a charge of −1, to give Cu(II) with 1 × L, at a net charge of +1", "Binding of C₅H₁₀NO₂S⁻, to give Cu(II) with n × L-methioninate, at a net charge of +2 − n"], "method": {"solvent": "There are two models of the water, both inside a continuum. The fuller one gives each solute 12 explicit outer waters, beyond any that are bound to its centre. The other has no outer waters. The continuum has no hydrogen bonds, and hydrates small or highly charged ions too weakly, so without outer waters a reaction that neutralises charge is often too favourable by many powers of ten.", "structures": "The learned potential OrbMol-v2, with a cheap continuum and corrections from DFT, searched the number of bound waters, the donors, the protons' places, the shape and the conformation. The lowest forms were then relaxed in B3LYP-D4 by PySCF, in C-PCM water with SMD's radii, with def2-SVP on H to F, def2-TZVP on heavier atoms (less the main groups' f functions), and diffuse functions on N, chalcogens and halogens. They were ranked by their free energy in ωB97M-V, the main method, less 8 kJ/mol for each bound water, which is our estimate of its gain from outer waters. The lowest was given outer waters, as were any close second and any likely form with one or two more bound waters, which may last only among outer ones. The lowest of those was then taken, by that method and the potential's vibrations, or by DFT's own where those were in doubt. It's used in every method. The model with no outer waters uses the form from which that cluster was begun, which needn't be its own lowest. Except under its clusters, a species is described below as it is with no outer waters.", "outer_waters": "The learned potential searched about 250 arrangements of the outer waters on that form, and B3LYP-D4 relaxed the whole of the likeliest cluster in which the solute keeps its protons and ligands. Its vibrations are from one-sided differences of DFT's forces, less the potential's estimate of their anharmonic error. A solute X has the chemical potential of X(H₂O)₁₂, less that of (H₂O)₁₂ at a twelfth of the liquid's concentration. One minimum so stands for the liquid's many arrangements. Bound waters may come off as it relaxes, which leaves more than 12 outer ones, and those further ones are subtracted at water's own chemical potential. The solute's conformation isn't searched again among the waters, so it may keep an inner hydrogen bond that they would really open. A free ligand, or an ion with only water's ligands, usually has the mean of two or three independent searches. Any CCSD(T) value with outer waters is ωB97M-V's, plus what CCSD(T) changes in the reaction without them, in which each proton is for this counted as H₃O⁺ less H₂O. There is none if a species has another form among the waters.", "free_energies": "All methods share the terms for nuclear motion: a rigid rotor with B3LYP-D4's unscaled harmonic vibrations, from differences of its forces, with Grimme's free-rotor entropy for modes under about 100 cm⁻¹. Small imaginary wavenumbers, which waters' nearly free turns often give, count as real. The terms include the spin's multiplicity and the symmetry number, which for a complex and its clusters is that of its donors on the nearest ideal polyhedron, halved if it's chiral and its ligand isn't. A linear complex has the whole molecule's, if that is larger. Other forms, conformers and orbital degeneracy aren't counted. Solutes are at 1 mol/L, and water is the pure liquid.", "energies": "Final energies are single points by PySCF, in the def2-TZVPD basis with density fitting, in SMD's continuum of water at 25 °C, with SMD18's radii for Br and I and at least 2 Å for each metal. Elements past Kr have def2's scalar-relativistic core potentials, and there is no other relativity, no spin–orbit coupling and no counterpoise correction. The second continuum is C-PCM, with 1.2 times the van der Waals radii (1.32 Å for H, and at least 2.4 Å for metals) and no surface tensions. The values in a vacuum are on the same structures. There most ions with two or more negative charges don't bind their last electrons, which only the basis holds in. Open shells are unrestricted. Several fillings of the centre's open shell were tried where its levels lie close.", "water": "With outer waters, a water molecule's chemical potential is the step from (H₂O)₁₂ to (H₂O)₁₃, by the means of about 16 searches of each. Without them, it's that of one molecule in the continuum, at 55.34 mol/L.", "properties": "Charges, spins and Wiberg's bond orders are of ωB97M-V's orbitals in SMD, in intrinsic atomic orbitals that are built on the free atoms' Hartree–Fock orbitals. The frontier levels are that calculation's too, where the lowest empty one is often a diffuse state, and the dipole is about the centre of mass.", "tests": "Of 464 species that were searched again with twice the starts, 13 came out over 14 kJ/mol lower with outer waters, which is 2.5 powers of ten in a constant, and 13 as much higher. The largest fall was 25 kJ/mol. Of 925 searches of outer waters on ions that had several, 1 ended over 25 kJ/mol above their middle one, or the lower of two. Such a stray is left out, but wouldn't be noticed in a complex with a ligand, which nearly always has only one. In 189 reactions with no outer waters, ωB97M-V/def2-QZVPPD was 2.9 kJ/mol from the main method on average (4.2% of their free energies' mean size). In 189 reactions with no outer waters, ωB97M-V by Psi4 was 0.9 kJ/mol from the main method on average (1.3% of their free energies' mean size).", "runs": "The runs below include those on rival forms, whose warnings needn't apply to the forms that are used."}, "results": [{"model": "with 12 outer waters", "equation": "[Cu(H₂O)₆]²⁺ + C₅H₁₀NO₂S⁻ ⇌ [Cu(C₅H₁₀NO₂S)(H₂O)₃]⁺ + 3 H₂O", "known_error": "Against 553 binding constants that were measured, or follow from measured constants, ωB97M-V's values with 12 outer waters were 2.5 powers of ten off on average (50% of their mean size), with a mean error of +1.8. The other methods' average misses were: PBE0-D3(BJ) 3.3, r²SCAN-D4 2.9, CCSD(T) 2.5 (on 131). Between like-charged cases that differ only in the ion or the ligand, the 2741 changes were off by 67% of their measured mean size, and 92% of the 1754 of a power of ten or more had the right sign. Within one oxidation state, the 2708 changes were off by 67% of their measured mean size, and 92% of the 1736 of a power of ten or more had the right sign. The check of ωB97M-V, whose marks were 2 powers of ten, 50% and 85%, was missed. For the 172 with a ligand that we class, like this one, as binding by two donors, the mean error was +2.3, with a standard deviation of 1.8. For the 137 with this case's charges, the mean error was +1.3, with a standard deviation of 2.0. For the 59 with this ion, the mean error was +2.8, with a standard deviation of 2.0. For the 4 with this ligand, the mean error was +4.0.", "scatter": "Independent searches of one solute's outer waters scatter by about 6 kJ/mol, which here is a standard deviation of about 1.3 in the value.", "log₁₀ K of binding": {"ωB97M-V": 12.3, "PBE0-D3(BJ)": 14.0, "r²SCAN-D4": 12.4}, "agreement": "The 3 methods agree in sign, and span 1.7, or 14% of ωB97M-V's value. They share the structures and the model of the water, whose errors aren't in that spread."}, {"model": "with no outer waters", "equation": "[Cu(H₂O)₆]²⁺ + C₅H₁₀NO₂S⁻ ⇌ [Cu(C₅H₁₀NO₂S)(H₂O)₃]⁺ + 3 H₂O", "known_error": "Against 553 binding constants that were measured, or follow from measured constants, ωB97M-V's values with no outer waters were 9.3 powers of ten off on average (185% of their mean size), with a mean error of +9.3. The other methods' average misses were: PBE0-D3(BJ) 10.0, r²SCAN-D4 10.1, LC-ωPBE-D3(BJ) 10.4, CCSD(T) 9.1 (on 188). Between like-charged cases that differ only in the ion or the ligand, the 2741 changes were off by 121% of their measured mean size, and 93% of the 1754 of a power of ten or more had the right sign. Within one oxidation state, the 2708 changes were off by 120% of their measured mean size, and 93% of the 1736 of a power of ten or more had the right sign. The check of ωB97M-V, whose marks were 2 powers of ten, 50% and 85%, was missed. For the 172 with a ligand that we class, like this one, as binding by two donors, the mean error was +9.8, with a standard deviation of 4.6. For the 137 with this case's charges, the mean error was +7.7, with a standard deviation of 4.2. For the 59 with this ion, the mean error was +9.6, with a standard deviation of 5.4. For the 4 with this ligand, the mean error was +11.3.", "log₁₀ K of binding": {"ωB97M-V": 20.5, "PBE0-D3(BJ)": 22.7, "r²SCAN-D4": 22.5, "LC-ωPBE-D3(BJ)": 24.8}, "agreement": "The 4 methods agree in sign, and span 4.3, or 21% of ωB97M-V's value. They share the structures and the model of the water, whose errors aren't in that spread.", "in_another_continuum": {"ωB97M-V in C-PCM": 24.2}}], "free_energy's_parts_kJ_per_mol": {"ωB97M-V energy in a vacuum": -826.0, "ωB97M-V SMD solvation": 737.8, "B3LYP-D4 nuclear motion, with spin and symmetry": -28.9, "total with no outer waters": -117.1, "ωB97M-V change to the model with outer waters": 47.2, "total with 12 outer waters": -69.9}, "species": [{"species": "[Cu(H₂O)₆]²⁺", "spin": "doublet", "spins_tried": ["doublet"], "ωB97M-V_⟨S²⟩": 0.751, "coordination_number": 6, "shape": "octahedral", "bonds_to_the_centre": [{"donor": "H₂O", "B3LYP-D4_lengths_Å": [2.022, 2.025, 2.027, 2.028, 2.302, 2.309], "ωB97M-V_bond_orders": [0.18, 0.18, 0.18, 0.18, 0.07, 0.07]}], "ωB97M-V_charges_e": {"Cu": 1.49, "H₂O, on average": 0.09}, "ωB97M-V_spin_on_the_centre": 0.81, "most_positive_proton": {"on": "O", "ωB97M-V_charge_e": 0.442, "B3LYP-D4_bond_length_Å": 0.973}, "ωB97M-V_levels_eV": {"highest filled": -11.1, "lowest empty": -1.126}, "ωB97M-V_dipole_D": 3.8, "ωB97M-V_SMD_solvation_energy_kJ_per_mol": -919.8, "B3LYP-D4_zero_point_energy_kJ_per_mol": 385.2, "B3LYP-D4_symmetric_stretch_of_the_bonds_to_the_centre_cm⁻¹": 373, "symmetry_number": 24, "searched": {"relaxations by the learned potential": 264, "constitutions ranked by DFT": 8, "forms that DFT began to relax": 6}, "other_forms": [{"form": "[Cu(H₂O)₅]²⁺", "spin": "doublet", "shape": "square pyramidal", "donors": {"H₂O": 5}, "free_energy_above_it_with_no_outer_waters_kJ_per_mol": {"ωB97M-V": 5.5, "PBE0-D3(BJ)": 2.9, "r²SCAN-D4": 5.8, "LC-ωPBE-D3(BJ)": -0.2}}, {"form": "[Cu(H₂O)₄]²⁺", "spin": "doublet", "shape": "square planar", "donors": {"H₂O": 4}, "free_energy_above_it_with_no_outer_waters_kJ_per_mol": {"ωB97M-V": 33.1, "PBE0-D3(BJ)": 29.0, "r²SCAN-D4": 35.6, "LC-ωPBE-D3(BJ)": 23.6}}], "its_clusters_with_outer_waters": [{"hydrogen_bonds_given_to_the_outer_waters": 12, "hydrogen_bonds_taken_from_them": 5, "ωB97M-V_charge_on_them_e": 0.58, "B3LYP-D4_bonds_to_the_centre_Å": {"H₂O": [2.018, 2.023, 2.03, 2.035, 2.403, 2.435]}, "ωB97M-V_chemical_potential_less_that_with_no_outer_waters_kJ_per_mol": -25.5}, {"hydrogen_bonds_given_to_the_outer_waters": 12, "hydrogen_bonds_taken_from_them": 4, "ωB97M-V_charge_on_them_e": 0.6, "B3LYP-D4_bonds_to_the_centre_Å": {"H₂O": [1.963, 1.994, 2.066, 2.082, 2.33, 2.508]}, "ωB97M-V_chemical_potential_less_that_with_no_outer_waters_kJ_per_mol": -27.8}, {"hydrogen_bonds_given_to_the_outer_waters": 12, "hydrogen_bonds_taken_from_them": 4, "ωB97M-V_charge_on_them_e": 0.62, "B3LYP-D4_bonds_to_the_centre_Å": {"H₂O": [2.004, 2.019, 2.022, 2.033, 2.425, 2.428]}, "ωB97M-V_chemical_potential_less_that_with_no_outer_waters_kJ_per_mol": -25.9}]}, {"species": "C₅H₁₀NO₂S⁻", "spin": "singlet", "most_positive_proton": {"on": "N", "ωB97M-V_charge_e": 0.291, "B3LYP-D4_bond_length_Å": 1.022}, "ωB97M-V_most_negative_donor's_charge_e": -0.79, "ωB97M-V_levels_eV": {"highest filled": -8.409, "lowest empty": 1.007}, "ωB97M-V_dipole_D": 12.91, "ωB97M-V_SMD_solvation_energy_kJ_per_mol": -296.2, "B3LYP-D4_zero_point_energy_kJ_per_mol": 399.1, "symmetry_number": 1, "searched": {"relaxations by the learned potential": 220, "constitutions ranked by DFT": 1, "forms that DFT began to relax": 5}, "its_clusters_with_outer_waters": [{"hydrogen_bonds_given_to_the_outer_waters": 0, "hydrogen_bonds_taken_from_them": 6, "ωB97M-V_charge_on_them_e": -0.46, "ωB97M-V_chemical_potential_less_that_with_no_outer_waters_kJ_per_mol": -16.5}, {"hydrogen_bonds_given_to_the_outer_waters": 0, "hydrogen_bonds_taken_from_them": 7, "ωB97M-V_charge_on_them_e": -0.49, "ωB97M-V_chemical_potential_less_that_with_no_outer_waters_kJ_per_mol": -12.9}, {"hydrogen_bonds_given_to_the_outer_waters": 0, "hydrogen_bonds_taken_from_them": 7, "ωB97M-V_charge_on_them_e": -0.49, "ωB97M-V_chemical_potential_less_that_with_no_outer_waters_kJ_per_mol": -20.0}]}, {"species": "[Cu(C₅H₁₀NO₂S)(H₂O)₃]⁺", "spin": "doublet", "spins_tried": ["doublet"], "ωB97M-V_⟨S²⟩": 0.752, "coordination_number": 6, "shape": "octahedral", "opposite_each_other": ["H₂O and amine N of C₅H₁₀NO₂S", "H₂O and carboxyl O of C₅H₁₀NO₂S", "H₂O and thioether S of C₅H₁₀NO₂S"], "bonds_to_the_centre": [{"donor": "amine N of C₅H₁₀NO₂S", "B3LYP-D4_lengths_Å": [1.99], "ωB97M-V_bond_orders": [0.27]}, {"donor": "carboxyl O of C₅H₁₀NO₂S", "B3LYP-D4_lengths_Å": [2.002], "ωB97M-V_bond_orders": [0.22]}, {"donor": "thioether S of C₅H₁₀NO₂S", "B3LYP-D4_lengths_Å": [2.721], "ωB97M-V_bond_orders": [0.11]}, {"donor": "H₂O", "B3LYP-D4_lengths_Å": [2.033, 2.087, 2.432], "ωB97M-V_bond_orders": [0.16, 0.14, 0.06]}], "ωB97M-V_charges_e": {"Cu": 1.37, "C₅H₁₀NO₂S": -0.59, "H₂O, on average": 0.07}, "ωB97M-V_spin_on_the_centre": 0.74, "most_positive_proton": {"on": "O", "ωB97M-V_charge_e": 0.44, "B3LYP-D4_bond_length_Å": 0.972}, "ωB97M-V_levels_eV": {"highest filled": -8.793, "lowest empty": -0.616}, "ωB97M-V_dipole_D": 18.69, "ωB97M-V_SMD_solvation_energy_kJ_per_mol": -385.8, "B3LYP-D4_zero_point_energy_kJ_per_mol": 604.1, "symmetry_number": 1, "searched": {"relaxations by the learned potential": 264, "constitutions ranked by DFT": 32, "forms that DFT began to relax": 9}, "other_forms": [{"form": "[Cu(C₅H₁₀NO₂S)(H₂O)₂]⁺", "spin": "doublet", "shape": "square pyramidal", "donors": {"amine N of C₅H₁₀NO₂S": 1, "thioether S of C₅H₁₀NO₂S": 1, "carboxyl O of C₅H₁₀NO₂S": 1, "H₂O": 2}, "free_energy_above_it_with_no_outer_waters_kJ_per_mol": {"ωB97M-V": -0.2, "PBE0-D3(BJ)": -3.8, "r²SCAN-D4": -2.2, "LC-ωPBE-D3(BJ)": -6.5}}, {"form": "[Cu(C₅H₁₀NO₂S)(H₂O)₄]⁺", "spin": "doublet", "shape": "octahedral", "donors": {"amine N of C₅H₁₀NO₂S": 1, "carboxyl O of C₅H₁₀NO₂S": 1, "H₂O": 4}, "free_energy_above_it_with_no_outer_waters_kJ_per_mol": {"ωB97M-V": 20.0, "PBE0-D3(BJ)": 19.8, "r²SCAN-D4": 17.7, "LC-ωPBE-D3(BJ)": 26.4}}], "B3LYP-D4_harmonic_wavenumbers_cm⁻¹": "11 61 67 73 87 111 116 120 135 138 144 147 160 166 178 195 215 220 226 251 282 326 331 340 366 381 474 488 506 528 572 633 637 656 674 709 722 782 842 868 910 955 980 1022 1028 1091 1116 1165 1195 1254 1303 1333 1343 1351 1370 1404 1417 1422 1435 1440 1572 1578 1603 1609 1645 3043 3056 3060 3094 3104 3117 3148 3156 3474 3543 3739 3741 3768 3812 3814 3846", "B3LYP-D4_atoms_Å": "Cu 0.000 0.000 0.000; N 0.247 0.773 1.817; C -1.075 0.792 2.489; C -1.848 2.097 2.215; C -2.554 2.240 0.866; S -1.536 2.152 -0.645; C -0.453 3.592 -0.458; C -1.880 -0.430 2.020; O -1.534 -0.932 0.886; O -2.827 -0.843 2.703; H 0.683 1.698 1.825; H 0.886 0.147 2.316; H -0.931 0.713 3.577; H -1.158 2.940 2.382; H -2.627 2.183 2.988; H -3.306 1.447 0.728; H -3.094 3.199 0.842; H 0.174 3.632 -1.360; H 0.195 3.502 0.425; H -1.053 4.510 -0.391; O 1.664 0.882 -0.899; O -0.337 -0.992 -1.742; O 1.506 -1.833 0.532; H 2.447 0.317 -0.791; H 1.919 1.743 -0.526; H -0.125 -0.484 -2.543; H -1.257 -1.284 -1.852; H 2.328 -1.580 0.982; H 1.800 -2.326 -0.250", "forms_compared_with_outer_waters": {"about": "Each is from its own search, and as DFT left it. Their free energies are by ωB97M-V and the learned potential's vibrations, and are unsure by about 10 kJ/mol. ", "forms": [{"form": "[Cu(C₅H₁₀NO₂S)(H₂O)₃]⁺", "spin": "doublet", "shape": "octahedral", "donors": {"amine N of C₅H₁₀NO₂S": 1, "thioether S of C₅H₁₀NO₂S": 1, "carboxyl O of C₅H₁₀NO₂S": 1, "H₂O": 3}, "free_energy_kJ_per_mol": 0}, {"form": "[Cu(C₅H₁₀NO₂S)(H₂O)₃]⁺", "spin": "doublet", "shape": "square pyramidal", "donors": {"amine N of C₅H₁₀NO₂S": 1, "carboxyl O of C₅H₁₀NO₂S": 1, "H₂O": 3}, "free_energy_kJ_per_mol": 29}]}, "its_clusters_with_outer_waters": [{"hydrogen_bonds_given_to_the_outer_waters": 6, "hydrogen_bonds_taken_from_them": 5, "ωB97M-V_charge_on_them_e": 0.21, "B3LYP-D4_bonds_to_the_centre_Å": {"carboxyl O of C₅H₁₀NO₂S": [1.987], "amine N of C₅H₁₀NO₂S": [2.005], "thioether S of C₅H₁₀NO₂S": [2.823], "H₂O": [2.019, 2.03, 2.46]}, "ωB97M-V_chemical_potential_less_that_with_no_outer_waters_kJ_per_mol": -22.8}], "the_first_cluster's_B3LYP-D4_atoms_Å": "Cu 0.000 0.000 0.000; N 0.188 0.576 1.911; C -1.094 0.325 2.607; C -2.021 1.557 2.608; C -2.810 1.856 1.332; S -1.860 2.114 -0.201; C -0.901 3.602 0.178; C -1.781 -0.870 1.943; O -1.386 -1.193 0.776; O -2.716 -1.456 2.534; H 0.503 1.537 2.056; H 0.916 -0.019 2.310; H -0.895 0.060 3.656; H -1.419 2.431 2.905; H -2.761 1.409 3.409; H -3.489 1.024 1.087; H -3.438 2.745 1.494; H -0.315 3.829 -0.723; H -0.214 3.439 1.017; H -1.573 4.444 0.397; O 1.472 1.106 -0.829; O -0.474 -0.670 -1.856; O 1.673 -1.730 0.509; H 1.174 1.550 -1.654; H 1.931 1.752 -0.236; H -0.299 0.053 -2.511; H -1.451 -0.889 -1.906; H 2.521 -1.241 0.585; H 1.700 -2.220 -0.342; O 3.901 -0.141 1.086; H 4.817 -0.267 0.797; H 3.697 0.812 0.944; O 1.236 -2.865 -1.981; H 0.613 -2.113 -2.099; H 1.912 -2.742 -2.665; O 1.345 -2.430 3.203; H 1.299 -2.311 2.230; H 0.431 -2.596 3.524; O -1.124 5.757 -2.870; H -1.799 6.263 -2.391; H -0.369 5.728 -2.261; O -1.949 3.171 -3.367; H -2.457 2.897 -2.583; H -1.684 4.104 -3.178; O 0.229 1.570 -3.217; H 0.687 1.554 -4.071; H -0.543 2.188 -3.327; O 3.028 -0.301 3.738; H 3.449 -0.305 2.850; H 2.373 -1.037 3.686; O -1.161 -2.971 4.348; H -1.836 -2.517 3.803; H -1.375 -3.914 4.276; O 2.172 2.289 3.567; H 2.675 2.827 4.197; H 2.454 1.352 3.735; O -4.261 -2.280 0.334; H -3.765 -2.048 1.153; H -5.166 -1.970 0.490; O -3.091 -1.178 -1.924; H -3.384 -1.749 -2.650; H -3.494 -1.568 -1.108; O 2.925 2.461 0.963; H 3.456 3.250 0.777; H 2.659 2.516 1.918"}], "run_times": ["a search by a learned potential (OrbMol-v2, with a cheap continuum), with single points by B3LYP-D4 in C-PCM water in PySCF, 2 runs (3 to 19 atoms): 18 to 197 s each on 8 vCPUs (AMD EPYC).", "relaxation of the likeliest forms by B3LYP-D4 in C-PCM water, in PySCF, 2 runs (19 atoms): 594 to 597 s each on 8 vCPUs (AMD EPYC).", "a search by a learned potential (OrbMol-v2, with a cheap continuum), with single points and forces by B3LYP-D4 in C-PCM water in PySCF (19 atoms): 230 s on 8 vCPUs (AMD EPYC).", "relaxation of the likeliest forms by B3LYP-D4 in C-PCM water, in PySCF (3 atoms): 17 s on 4 vCPUs (AMD EPYC).", "vibrations by B3LYP-D4 in C-PCM water, in PySCF (3 atoms): 5 s on 4 vCPUs (AMD EPYC).", "def2-TZVPD single points in PySCF, in four functionals in SMD water, and in ωB97M-V also in C-PCM and a vacuum, 10 runs (3 to 26 atoms): 11 to 2,278 s each on 4 vCPUs (AMD EPYC, Intel Xeon).", "vibrations by B3LYP-D4 in C-PCM water, in PySCF, 5 runs (13 to 26 atoms): 98 to 1,248 s each on 16 vCPUs (AMD EPYC, Intel Xeon).", "a search of outer waters by a learned potential (OrbMol-v2, with a cheap continuum), 8 runs (55 to 68 atoms): 582 to 1,822 s each on 32 vCPUs (AMD EPYC, Intel Xeon).", "relaxation with outer waters by B3LYP-D4 in C-PCM water, in PySCF, 6 runs (55 atoms): 592 to 1,263 s each on 16 vCPUs (AMD EPYC).", "vibrations with outer waters by B3LYP-D4 in C-PCM water, in PySCF, 21 runs (55 to 65 atoms): 1,527 to 5,553 s each on 32 vCPUs (AMD EPYC, Intel Xeon).", "def2-TZVPD single points in PySCF, in three functionals in SMD water, 6 runs (55 atoms): 1,135 to 1,498 s each on 16 vCPUs (AMD EPYC).", "a search by a learned potential (OrbMol-v2, with a cheap continuum), with single points by B3LYP-D4 in C-PCM water in PySCF (19 atoms): 144 s on 16 vCPUs (AMD EPYC).", "a search by a learned potential (OrbMol-v2, with a cheap continuum), with single points and forces by B3LYP-D4 in C-PCM water in PySCF (35 atoms): 2,223 s on 16 vCPUs (AMD EPYC).", "relaxation of the likeliest forms by B3LYP-D4 in C-PCM water, in PySCF (32 atoms): 1,674 s on 16 vCPUs (AMD EPYC).", "def2-TZVPD single points in PySCF, in four functionals in SMD water, and in ωB97M-V also in C-PCM and a vacuum, 2 runs (29 to 32 atoms): 1,436 to 1,529 s each on 8 vCPUs (AMD EPYC).", "vibrations by B3LYP-D4 in C-PCM water, in PySCF, 2 runs (29 to 32 atoms): 1,062 to 1,316 s each on 32 vCPUs (AMD EPYC, Intel Xeon).", "relaxation with outer waters by B3LYP-D4 in C-PCM water, in PySCF, 2 runs (65 to 68 atoms): 1,489 to 1,944 s each on 32 vCPUs (AMD EPYC).", "def2-TZVPD single points in PySCF, in three functionals in SMD water, 2 runs (65 to 68 atoms): 1,386 to 2,090 s each on 32 vCPUs (AMD EPYC)."]}